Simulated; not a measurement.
{"formula": "Au2In2Sn", "space_group": "Cmcm", "property": "plasma frequency and Fermi velocity", "method": {"name": "r²SCAN", "program": "The DFT code and BoltzTraP2 26.3.1", "known_error": "In our tests on 28 metals, its plasma frequencies missed the measured ones by 13% in the median and were mostly too high, most of all in the magnets Fe and FeSn, at 1.7 and 2.6 times the measured."}, "notes": ["BoltzTraP2 interpolated the bands from 1824 irreducible k-points. The sums over the Fermi surface are at 300 K, without spin–orbit coupling. The plasma frequency is Drude's, unscreened. All electrons are taken to have one mean free path λ, which isn't calculated. Correlations that make electrons heavier are left out."], "structure": {"cell": {"a": 4.742, "b": 21.569, "c": 4.761}, "sites": [["Au", "4c", 0, 0.0348, 0.25], ["Au", "4c", 0, 0.3233, 0.25], ["In", "4c", 0, 0.7497, 0.25], ["In", "4c", 0, 0.8992, 0.25], ["Sn", "4c", 0, 0.5998, 0.25]], "relaxed_in": "r²SCAN", "starting_structure": "a calculated one from the Alexandria database"}, "values": {"plasma_frequency_eV": 5.81, "rms_fermi_velocity_1e5_m_per_s": 9.63, "resistivity_times_mean_free_path_1e-16_ohm_m2": 14.6, "lowest_plasma_frequency_eV": 4.38, "highest_plasma_frequency_eV": 6.66, "resistivity_times_mean_free_path_along_best_axis_1e-16_ohm_m2": 11.4, "resistivity_times_mean_free_path_along_worst_axis_1e-16_ohm_m2": 23.5}, "ground_state": {"method": "r²SCAN", "program": "dft", "energy_above_hull_meV_per_atom": 32, "magnetic_order": "none"}, "notes_on_the_results": {"notes": ["The plasma frequency is 6.66 eV along c, 6.15 along a and 4.38 along b, with a root mean square of 5.81. On their own k-mesh, these sums have 0.34 states per eV and atom at the Fermi level.", "The resistivity times λ is 11.4 × 10⁻¹⁶ Ω m² along c, 13.3 along a and 23.5 along b, with a harmonic mean of 14.6.", "The remaining notes are on the crystal's structure and ground state.", "The crystal's relaxation began in space group P2_1/m with 10 atoms in the primitive cell, and ended within 0.03 Å of the higher symmetry of space group Cmcm."]}, "run_times": {"this_property": ["r²SCAN single point with band energies, 8 runs (10 atoms, 168 k-points): from 13 s (bands at 93 k-points) to 35 s (bands at 320 k-points) on 16 vCPUs (AMD EPYC), summing to 3.4 min.", "BoltzTraP2, band interpolation and Boltzmann transport, 4 runs (10 atoms, 6 bands): from 11 s (244 irreducible k-points) to 33 s (1,824 irreducible k-points) on 4 vCPUs (Intel Xeon), summing to 80 s.", "Together these used 59 vCPU-minutes."]}}